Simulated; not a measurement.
{"formula": "Ca3Pd2Sb3", "space_group": "Cmcm", "property": "plasma frequency and Fermi velocity", "method": {"name": "r²SCAN", "program": "The DFT code and BoltzTraP2 26.3.1", "known_error": "In our tests on 28 metals, its plasma frequencies missed the measured ones by 13% in the median and were mostly too high, most of all in the magnets Fe and FeSn, at 1.7 and 2.6 times the measured."}, "notes": ["BoltzTraP2 interpolated the bands from 258 irreducible k-points. The sums over the Fermi surface are at 300 K, without spin–orbit coupling. The plasma frequency is Drude's, unscreened. All electrons are taken to have one mean free path λ, which isn't calculated. Correlations that make electrons heavier are left out."], "structure": {"cell": {"a": 4.613, "b": 11.108, "c": 15.327}, "sites": [["Ca", "4c", 0, 0.1363, 0.25], ["Ca", "8f", 0, 0.4122, 0.1097], ["Pd", "8f", 0, 0.2956, 0.5994], ["Sb", "4c", 0, 0.8394, 0.25], ["Sb", "8f", 0, 0.1208, 0.0375]], "relaxed_in": "r²SCAN", "starting_structure": "a calculated one from the Alexandria database"}, "values": {"plasma_frequency_eV": 2.66, "rms_fermi_velocity_1e5_m_per_s": 5.08, "resistivity_times_mean_free_path_1e-16_ohm_m2": 37.6, "lowest_plasma_frequency_eV": 2.01, "highest_plasma_frequency_eV": 3.24, "resistivity_times_mean_free_path_along_best_axis_1e-16_ohm_m2": 27.2, "resistivity_times_mean_free_path_along_worst_axis_1e-16_ohm_m2": 57.9}, "ground_state": {"method": "r²SCAN", "program": "dft", "energy_above_hull_meV_per_atom": 15, "magnetic_order": "none"}, "notes_on_the_results": {"notes": ["The plasma frequency is 3.24 eV along a, 2.59 along b and 2.01 along c, with a root mean square of 2.66. On their own k-mesh, these sums have 0.26 states per eV and atom at the Fermi level.", "The resistivity times λ is 27.2 × 10⁻¹⁶ Ω m² along a, 38.8 along b and 57.9 along c, with a harmonic mean of 37.6."]}, "run_times": {"this_property": ["r²SCAN single point with band energies, 5 runs (16 atoms, 120 k-points): from 18 s (bands at 50 k-points) to 63 s (bands at 320 k-points) on 16 vCPUs (AMD EPYC), summing to 3.7 min.", "BoltzTraP2, band interpolation and Boltzmann transport, 3 runs (16 atoms, 7 bands): from 4 s (50 irreducible k-points) to 5 s (258 irreducible k-points) on 4 vCPUs (Intel Xeon), summing to 13 s.", "Together these used 61 vCPU-minutes."]}}